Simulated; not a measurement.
{"formula": "CsNaTe", "space_group": "P4/nmm", "property": "dielectric response", "method": {"name": "r²SCAN perturbation theory for the field, and r²SCAN+rVV10 finite displacements for the vibrations, at 0 K", "program": "dft", "known_error": "In our tests against measurements, in r²SCAN, electronic permittivities of main-group and closed-shell compounds were typically 4% too high (65 crystals), and static ones under 20 were 4% off (85, mostly measured at room temperature)."}, "notes": ["The indices and the reflectance, at normal incidence, hold well below the gap and above the vibrations, and the polarisability is by Clausius and Mossotti's relation. A single permittivity is a mean over directions, and the single index and the reflectance follow from the mean electronic permittivity. The principal indices are listed lowest first, and the birefringence is their spread.", "Tensors have x along a and y in the plane of a and b, and a Born tensor is that of the atom at its site's listed position, with a row for each direction of the field.", "The listed frequencies are harmonic, at Γ and transverse, with each degenerate set given once. Stability away from Γ wasn't calculated.", "The values leave out spin–orbit coupling.", "The remaining notes are on the crystal's structure and ground state.", "The gap in r²SCAN+rVV10 is typically 20 to 30% too narrow, by our tests.", "With spin–orbit coupling a gap in r²SCAN+rVV10 is usually too narrow, so it needn't be nearer the real one than the gap without."], "caution": "The crystal's structure or ground state is in some doubt; see the notes after the results.", "values": {"static_permittivity": 7.47, "electronic_permittivity": 3.97, "ionic_permittivity": 3.5, "refractive_index": 1.99, "principal_refractive_indices": [1.977, 2.001, 2.001], "birefringence": 0.023, "reflectance_below_the_gap": 0.11, "electronic_polarisability_Å3_per_formula_unit": 14.1, "static_permittivity_tensor": [[7.56, 0, 0], [0, 7.56, 0], [0, 0, 7.3]], "electronic_permittivity_tensor": [[4.0, 0, 0], [0, 4.0, 0], [0, 0, 3.91]], "born_charges_e": [{"site": "Cs", "mean": 1.17, "tensor": [[1.15, 0, 0], [0, 1.15, 0], [0, 0, 1.21]]}, {"site": "Na", "mean": 0.95, "tensor": [[1.02, 0, 0], [0, 1.02, 0], [0, 0, 0.8]]}, {"site": "Te", "mean": -2.12, "tensor": [[-2.17, 0, 0], [0, -2.17, 0], [0, 0, -2.02]]}], "infrared_active_frequencies_cm-1": [61, 69, 145, 175], "permittivity_that_each_adds": [1.4, 0.96, 0.97, 0.17], "other_optical_frequencies_cm-1": [44, 59, 72, 84, 141, 169], "highest_polar_longitudinal_frequency_cm-1": 187}, "structure": {"origin_choice": 2, "cell": {"a": 5.278, "c": 8.508}, "sites": [["Cs", "2c", 0.25, 0.25, 0.3449], ["Na", "2a", 0.75, 0.25, 0], ["Te", "2c", 0.25, 0.25, 0.7998]], "relaxed_in": "r²SCAN+rVV10", "starting_structure": "a calculated one from the Materials Project"}, "ground_state": {"method": "r²SCAN+rVV10", "program": "dft", "energy_above_hull_meV_per_atom": 0, "magnetic_order": "none"}, "notes_on_the_results": {"notes": ["Of the 3.50 that the ions add to the mean permittivity, 1.40 comes from the vibration at 61 cm⁻¹ (kinetic energy 53% Cs and 40% Te), 0.97 from that at 145 cm⁻¹ (85% Na and 15% Te) and 0.96 from that at 69 cm⁻¹ (51% Cs and 48% Te). The polar vibrations' mean frequency, weighted by what each adds and taken over inverse squares, is 75 cm⁻¹.", "The lowest optical vibration's kinetic energy is 83% Cs and 17% Te, and the highest one's 91% Na.", "The structure's symmetry forbids piezoelectricity.", "The remaining notes are on the crystal's structure and ground state.", "Learned potentials relaxed some other structures of this formula and put them higher, and DFT didn't calculate them, so one may still be lower."]}, "run_times": {"this_property": ["r²SCAN+rVV10 finite-difference Γ-point phonons with their ground state (6 atoms, 64 k-points): 47 s on 16 vCPUs (Intel Xeon).", "r²SCAN DFPT permittivity and Born charges with their ground state (6 atoms, 64 k-points, further k-points of its own for the field's response): 21 s on 4 vCPUs (AMD EPYC).", "Together these used 14 vCPU-minutes."]}}